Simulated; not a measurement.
{"material": "amorphous Si₈₆N₁₄ at 2.344 g/cm³", "family": "covalent amorphous films", "design": {"base": "Si", "second": "N", "second_percent": 14, "third": null, "third_percent": 0, "fourth": null, "fourth_percent": 0, "packing": 96}, "nominal_atomic_percent": {"N": 14.0, "Si": 86.0}, "method": "One cell of this glass, which learned potentials quenched from the melt and DFT then relaxed. One cell's values scatter about the glass's. Springs hindered gas molecules from forming while it was hot, and where there is Si they also hinder any O from bonding to C or H. The density is an input. So fast a quench leaves far more dangling bonds than a real film has, and the composition may really crystallise or unmix. VASP then calculated the cells in r²SCAN+rVV10 at one k-point, without spin. A cell counts as relaxed if no force is over 0.15 eV/Å. A learned potential proposes how the ions follow a strain or a field, and directions in which it slides are pinned. That can leave one cell's modulus a fifth too high. The moduli are Voigt's averages, an upper bound. Neighbours are counted within 0.4 Å of the sum of their covalent radii but not across four-membered rings, and their means are over the atoms other than hydrogen. The mean bond length averages each kind of bond's median, and leaves out bonds to hydrogen. The formation energy is from the elements' crystals and molecules, whose runs had their own cutoff and k-meshes, with no correction. The electrons' responses are plain r²SCAN's. The spectrum is of independent electrons on a finer mesh, with the empty bands raised by HSE06's shift. The index is at 633 nm, from ε∞ in a finite field, with that spectrum's dispersion. A defect's absorption can pull a cell's index below √ε∞.", "check_against_measurements": {"summary": "Against measurements on deposited films, at their measured densities, this method's mean error, and its root-mean-square error in a change, were: Young's modulus 15% high and 31% (9 cases, and 4 with no value); index 31% high and 76% (10 cases, and 7 with no value); dielectric constant κ 4% low and 23% (13 cases, and 1 with no value). Over amorphous materials of all sorts, they were 1% high and 2% for 50 bond lengths, and 1% high and 13% for 53 coordination numbers. The index did no better than predicting no change. No formation energy or thermal conductivity was compared.", "properties": {"Young's modulus": {"bar": "missed, with an error in a change of 31%, against a bar of 22% and 143% for predicting no change", "least_change_taken_as_resolved": "37%"}, "dielectric constant κ": {"bar": "missed, with an error in a change of 23%, against a bar of 15% and 40% for predicting no change", "least_change_taken_as_resolved": "27%"}, "mean bond length": {"bar": "missed, with an error in a change of 2.7% among films, against a bar of 2% and 22% for predicting no change", "least_change_taken_as_resolved": "4%"}, "mean coordination number": {"bar": "missed, with an error in a change of 13% (15% among films), against a bar of 10% and 69% for predicting no change", "least_change_taken_as_resolved": "17%"}}, "failed": {"refractive index": "an error in a change of 76%, against a bar of 3.5% and 18% for predicting no change"}}, "atoms_in_the_cell": {"N": 14, "Si": 86}, "density_g_per_cm3": 2.344, "youngs_modulus_gpa": 118.571, "mean_coordination": 3.8, "mean_bond_length_angstrom": 2.248, "formation_energy_ev_per_atom": 0.036, "pressure_gpa": -2.518, "bulk_modulus_gpa": 75.063, "shear_modulus_gpa": 47.937, "hse06_gap_between_levels_at_gamma_ev": 0.355, "failures": ["It gave no response to a field. Its gap in r²SCAN is under 0.25 eV, which is too narrow for a finite field."], "structure_from_the_learned_potential": {"cubic_cell_side_angstrom": 12.276, "positions_angstrom": {"N": [[11.662, 1.769, 4.78], [5.976, 4.764, 2.84], [0.696, 11.932, 7.916], [1.983, 1.144, 3.86], [0.733, 8.587, 6.035], [2.685, 10.381, 6.64], [7.994, 6.752, 2.302], [0.314, 11.294, 5.228], [11.871, 0.085, 2.595], [2.143, 9.636, 3.867], [5.255, 7.396, 1.6], [12.07, 7.87, 3.598], [3.93, 6.133, 11.729], [6.483, 5.364, 0.212]], "Si": [[1.595, 7.63, 1.023], [4.374, 4.055, 2.288], [7.403, 1.594, 3.235], [11.52, 1.268, 11.624], [5.348, 0.068, 10.258], [2.286, 11.45, 11.769], [8.925, 0.092, 9.015], [0.948, 4.595, 11.774], [11.074, 4.97, 4.441], [4.661, 0.365, 5.287], [3.816, 9.091, 4.097], [11.477, 8.156, 5.241], [8.563, 6.718, 8.197], [6.073, 10.894, 1.507], [2.646, 5.155, 3.41], [8.036, 0.415, 5.236], [3.886, 7.518, 0.475], [9.335, 6.069, 10.384], [8.71, 1.27, 1.341], [0.371, 0.427, 4.114], [11.348, 6.544, 2.695], [5.511, 8.871, 2.546], [5.589, 10.43, 11.534], [0.956, 5.505, 1.712], [8.357, 11.24, 0.882], [0.898, 9.019, 2.778], [10.658, 7.26, 7.33], [8.884, 10.681, 10.76], [9.837, 0.201, 6.823], [6.482, 6.093, 1.763], [9.688, 9.82, 2.245], [11.314, 1.989, 6.548], [7.23, 8.999, 10.666], [9.402, 7.542, 1.575], [3.518, 9.464, 11.449], [11.01, 9.569, 10.604], [7.616, 10.374, 5.446], [6.312, 1.374, 6.544], [0.57, 5.078, 6.162], [11.304, 2.89, 3.532], [2.76, 6.933, 8.623], [8.794, 5.005, 5.037], [9.665, 2.011, 10.115], [6.679, 0.036, 8.42], [4.496, 5.263, 6.308], [2.637, 1.594, 5.468], [4.861, 4.74, 12.22], [10.095, 3.463, 8.09], [11.643, 9.213, 8.253], [6.245, 3.687, 6.079], [1.148, 1.304, 7.409], [12.182, 11.252, 11.844], [3.01, 1.278, 0.363], [5.326, 0.45, 2.973], [11.73, 5.827, 10.46], [3.134, 12.222, 9.691], [9.415, 9.204, 4.513], [6.559, 8.492, 4.573], [11.75, 11.217, 6.855], [8.072, 4.55, 7.342], [7.542, 4.746, 11.266], [11.075, 1.422, 1.711], [4.33, 10.415, 6.014], [1.732, 7.126, 6.369], [0.408, 7.922, 11.179], [2.829, 5.433, 10.551], [9.184, 8.018, 11.573], [1.293, 2.341, 11.338], [5.243, 1.949, 11.601], [3.534, 6.857, 4.81], [6.199, 4.608, 9.263], [5.057, 6.476, 8.316], [3.289, 1.638, 2.634], [11.82, 10.748, 1.867], [6.709, 8.167, 8.497], [2.049, 10.829, 8.21], [11.642, 5.25, 8.165], [8.269, 7.053, 4.047], [6.3, 10.201, 7.368], [2.388, 2.119, 9.266], [2.572, 3.985, 5.53], [4.268, 3.49, 10.026], [7.055, 3.835, 3.879], [7.86, 2.46, 11.698], [1.5, 10.029, 5.417], [2.001, 8.86, 9.663]]}}, "structure_relaxed_by_dft": {"cubic_cell_side_angstrom": 12.276, "positions_angstrom": {"N": [[11.678, 1.775, 4.806], [5.98, 4.759, 2.806], [0.699, 11.862, 7.886], [1.99, 1.137, 3.844], [0.768, 8.595, 6.028], [2.711, 10.383, 6.622], [8.017, 6.769, 2.394], [0.306, 11.299, 5.236], [11.851, 0.09, 2.598], [2.121, 9.688, 3.833], [5.275, 7.399, 1.606], [12.113, 7.857, 3.614], [3.968, 6.137, 11.712], [6.6, 5.464, 0.228]], "Si": [[1.607, 7.607, 1.031], [4.403, 4.061, 2.195], [7.402, 1.604, 3.248], [11.529, 1.28, 11.619], [5.346, 0.06, 10.26], [2.261, 11.429, 11.753], [8.914, 0.118, 9.006], [0.947, 4.614, 11.779], [11.012, 5.004, 4.503], [4.663, 0.371, 5.274], [3.784, 9.107, 4.053], [11.496, 8.187, 5.246], [8.572, 6.746, 8.179], [6.086, 10.856, 1.516], [2.685, 5.151, 3.392], [8.016, 0.384, 5.22], [3.904, 7.509, 0.486], [9.357, 6.096, 10.358], [8.702, 1.257, 1.356], [0.369, 0.414, 4.115], [11.369, 6.537, 2.719], [5.527, 8.85, 2.595], [5.566, 10.409, 11.538], [0.948, 5.469, 1.732], [8.369, 11.217, 0.856], [0.89, 9.03, 2.76], [10.669, 7.256, 7.302], [8.882, 10.663, 10.673], [9.805, 0.171, 6.814], [6.522, 6.132, 1.799], [9.688, 9.793, 2.238], [11.305, 1.962, 6.581], [7.218, 8.992, 10.668], [9.411, 7.504, 1.606], [3.492, 9.441, 11.455], [10.979, 9.508, 10.697], [7.588, 10.331, 5.342], [6.313, 1.365, 6.54], [0.566, 5.09, 6.168], [11.343, 2.912, 3.568], [2.763, 6.89, 8.605], [8.714, 5.073, 5.062], [9.66, 2.024, 10.13], [6.671, 0.051, 8.419], [4.51, 5.262, 6.271], [2.632, 1.589, 5.472], [5.013, 4.797, 12.107], [10.089, 3.457, 8.121], [11.644, 9.176, 8.306], [6.255, 3.675, 6.099], [1.143, 1.243, 7.395], [12.155, 11.247, 11.834], [2.988, 1.271, 0.345], [5.332, 0.455, 2.948], [11.755, 5.851, 10.447], [3.134, 12.217, 9.678], [9.458, 9.201, 4.542], [6.308, 8.398, 4.76], [11.713, 11.158, 6.86], [8.079, 4.561, 7.369], [7.607, 4.782, 11.279], [11.066, 1.426, 1.711], [4.35, 10.416, 5.976], [1.766, 7.13, 6.342], [0.436, 7.926, 11.171], [2.844, 5.41, 10.568], [9.143, 7.992, 11.636], [1.295, 2.365, 11.312], [5.188, 1.961, 11.591], [3.576, 6.881, 4.772], [6.134, 4.65, 9.385], [5.058, 6.489, 8.294], [3.278, 1.628, 2.613], [11.803, 10.749, 1.858], [6.709, 8.184, 8.464], [2.089, 10.815, 8.197], [11.63, 5.264, 8.167], [8.167, 7.175, 4.141], [6.344, 10.222, 7.318], [2.373, 2.106, 9.216], [2.561, 3.977, 5.52], [4.228, 3.469, 10.007], [7.039, 3.847, 3.883], [7.865, 2.491, 11.734], [1.514, 10.05, 5.402], [2.0, 8.84, 9.612]]}}, "run_times": ["melt and quenches on learned NEPs in LAMMPS, and an anneal on PET-MAD-S 1.6, 6 runs (100 atoms): 4,361 to 4,563 s each on 4 vCPUs (AMD EPYC).", "r²SCAN+rVV10 relaxation in VASP, 6 runs (100 atoms): 287 to 1,006 s each on 16 vCPUs (AMD EPYC, Intel Xeon).", "r²SCAN response to a field in VASP, with no result, 3 runs: 66 to 140 s each on 16 vCPUs (AMD EPYC, Intel Xeon).", "r²SCAN+rVV10 elastic constants in VASP, 6 runs (100 atoms): 1,189 to 3,548 s each on 16 vCPUs (AMD EPYC).", "HSE06 levels in VASP, 4 runs (100 atoms): 128 to 310 s each on 16 vCPUs (AMD EPYC).", "r²SCAN optical spectrum in VASP, 4 runs (100 atoms): 614 to 942 s each on 16 vCPUs (AMD EPYC).", "r²SCAN response to a field in VASP (100 atoms): 2,953 s on 16 vCPUs (AMD EPYC).", "r²SCAN+rVV10 force constants in VASP (100 atoms): 1,356 s on 16 vCPUs (Intel Xeon)."]}